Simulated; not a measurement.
{"formula": "NaTa3O8", "space_group": "Ibam", "property": "point defect", "of": {"defect": "Mg on Na's site"}, "method": {"name": "HSE06 supercell at one k-point, with the atoms held where r²SCAN left them after a search in PBEsol, and corrected for its size", "program": "VASP 6.6.1, with our DFT code for the band gap and the permittivities, and pydefect 0.10.1 for the correction"}, "notes": ["Charges from +1 to −1 were calculated, in a supercell of 96 atoms whose images lie 10.1 Å apart. There, at one mean-value k-point, away from Γ, VASP relaxed eleven defect structures with PBEsol, and then, with r²SCAN, the best at each charge that the defect held. A relaxation stops, often at its first step in the second functional, once it is predicted to gain under 4 meV more in the first or 8 meV in the second, and that gain is counted. One that runs out of steps may have up to 50 meV left. The size correction (after Kumagai and Oba) uses a static permittivity of 22 to 74 by axis.", "Only the nearest neighbours are listed, so longer bonds may be left out.", "A shallow level's depth isn't the hybrid's own, since the model takes its mass and permittivity from the study in r²SCAN. In such a compound of Ta, HSE06's gap may be too wide as well as too narrow, and the levels' depths err with it.", "The remaining notes are on the crystal's structure and ground state.", "A real form can lie above another if it is made at high pressure or temperature. DFT can also misrank two forms, as r²SCAN puts rutile above anatase, and hcp Co above bcc.", "In a wide-gap oxide of Ti, V, Nb, Ta, Mo or W, the gap in r²SCAN is typically 0 to 15% below the measured edge of absorption, by our tests."], "caution": "Some of these results are doubtful; see the notes after them.", "structure": {"cell": {"a": 7.244, "b": 10.411, "c": 7.024}, "sites": [["Na", "4a", 0, 0, 0.25], ["Ta", "4b", 0.5, 0, 0.25], ["Ta", "8j", 0.2395, 0.2628, 0], ["O", "8j", 0.0112, 0.8272, 0], ["O", "8j", 0.115, 0.4298, 0], ["O", "16k", 0.1947, 0.358, 0.2968]], "relaxed_in": "r²SCAN", "starting_structure": "a measured one from the Crystallography Open Database"}, "values": {"host_band_gap_eV": 4.23, "stable_charges": [1, 0], "transition_levels": [{"charges": "+1/0", "above_valence_band_eV": 4.22, "below_conduction_band_eV": 0.01, "kind": "shallow donor"}]}, "ground_state": {"method": "r²SCAN", "program": "our DFT code", "energy_above_hull_meV_per_atom": 8, "magnetic_order": "none"}, "notes_on_the_results": {"notes": ["VASP then ran HSE06 on two of the defect's structures and on the perfect cell, with the atoms held. Those are the states that were stable in r²SCAN or might become so, and the hybrid hasn't tested any other charge. The valence-band top is the perfect cell's highest level, moved by r²SCAN's step from its k-point to the true top, and the gap of 4.2 eV is HSE06's by our DFT code. These values leave out spin–orbit coupling, which hardly changes the ground state's gap.", "As the Fermi level rises through the gap, the defect's charge goes from +1 to 0. (+1/0) is shallow: no deeper state of its electron was found, and a hydrogen-like model with a calculated band mass of 1.1 free-electron masses binds it by roughly 0.011 eV. No negative state was found to be stable in the gap.", "Counting from the valence-band top, the study from r²SCAN's energies, in the same gap, has (+1/0) shallow, about 0.011 eV from the conduction-band bottom by a hydrogen-like model.", "At a charge of +1, it has 5 O at 2.10 to 2.67 Å, where Na had 8 O at 2.52 to 2.68 Å (of which 3 O are now 2.83 to 3.20 Å away), and lies 0.6 Å off the site.", "In HSE06 some of the charge is in a band at a charge of 0, so that state is left out.", "At a charge of −1 the extra electrons spread widely from each of the search's usual starting structures that settled in PBEsol, whose conduction band lies too low. So four distorted starting structures were relaxed again at a k-point where that band lies 0.42 eV higher. None gave a settled structure with those electrons localised in the gap. A DX centre isn't ruled out.", "These further numbers aren't settled. A state at a charge of 0 isn't counted, since some of the charge is in a band. If it is counted, then by HSE06's own states, at +1 and 0, (+1/0) lies 0.03 eV below the conduction-band bottom. The energy of so spread an electron depends on the cell. At its one k-point, the perfect crystal's lowest empty level lies 0.11 eV above the conduction-band bottom, and the electron gains up to 0.12 eV by exchange with itself.", "The remaining notes are on the crystal's structure and ground state.", "The crystal lies 8 meV per atom above another structure of this formula, one built by analogy with a form of LiTa₃O₈, in space group C2/c."], "on_the_method": {"known_error": "Twenty donors' levels were 0.13 eV from measured ones on average, but the eight deeper than 0.1 eV were 0.3 off and the worst 1.2."}}, "run_times": {"this_property": ["Our DFT code, r²SCAN single point (24 atoms, 48 k-points): 17 s on 4 vCPUs (Intel Xeon Platinum 8488C).", "Our DFT code, HSE06 single point with band energies (24 atoms, 3×3×3 k-mesh, bands at 3 k-points): 69 s on 16 vCPUs (Intel Xeon).", "Our DFT code, r²SCAN single point with band energies (24 atoms, 4×4×4 k-mesh, bands at 4 k-points): 18 s on 4 vCPUs (Intel Xeon).", "Our DFT code, r²SCAN DFPT Γ-point phonons, permittivity and Born charges with their ground state (24 atoms, 48 k-points, further k-points of its own for the field's response): 2.7 min on 4 vCPUs (Intel Xeon 6975P-C).", "pydefect, finite-size charge corrections, 15 runs: 2 to 3 s each on 4 vCPUs (AMD EPYC), summing to 37 s.", "Its runs, timed or not, include those on the perfect crystal, and the semilocal search for the defect's structures."]}}